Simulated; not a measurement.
{"formula": "Ba6Se3SCl2", "space_group": "C2/m", "property": "Bader charges", "method": {"name": "r²SCAN+rVV10, with Bader's analysis of the density", "program": "our DFT code", "known_error": "In our tests on over 100 crystals, our DFT code's and VASP's mean charges of an element differed by 0.01 e in the median, and by about 0.3 e at most, in perchlorates, where our DFT code's match a calculation with all the electrons."}, "notes": ["A Bader charge is not an oxidation state: in a salt it's usually smaller, and in an alloy it also counts how the atoms share the space.", "Our own script averages the atoms' charges, and gives any maximum of the density on a bond between two like atoms of a non-metal or metalloid to those atoms.", "Electrons between the atoms, as in an electride, count as an atom's unless the density has a maximum there."], "structure": {"cell": {"a": 7.943, "b": 13.771, "c": 7.85, "beta": 109.67}, "sites": [["Ba", "4i", 0.2598, 0, 0.7514], ["Ba", "8j", 0.2457, 0.3378, 0.7506], ["Se", "2a", 0, 0, 0], ["Se", "4g", 0, 0.3309, 0], ["S", "2d", 0, 0.5, 0.5], ["Cl", "4h", 0, 0.1662, 0.5]], "relaxed_in": "r²SCAN+rVV10", "starting_structure": "a calculated one from the Alexandria database"}, "values": {"mean_charges_e": {"Ba": 1.33, "Se": -1.52, "S": -1.57, "Cl": -0.93}, "mean_basin_volumes_Å3": {"Ba": 29.2, "Se": 41.4, "S": 37.7, "Cl": 33.5}}, "ground_state": {"method": "r²SCAN+rVV10", "program": "our DFT code", "energy_above_hull_meV_per_atom": 9, "magnetic_order": "none"}, "run_times": {"this_property": ["Our DFT code, r²SCAN+rVV10 single point with Bader charges (12 atoms, 240 k-points): 24 s on 16 vCPUs (Intel Xeon)."]}}